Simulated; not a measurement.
{"material": "amorphous SiO₂/largely crystalline HfO₂ with an oxide layer of Th", "family": "dipole layers between amorphous silica and largely crystalline hafnia", "design": {"dopant": "Th", "codopant": null, "share": 50}, "added_cations_1e14_per_cm2": {"Th": 7.26}, "method": "Learned potentials made this structure. NEP89 quenched the two films, and PET-MAD relaxed them, and then, with every mass set to 25 u, melted the middle of the stack at 5000 K, held it at 3200 K for 4.5 ps, cooled it to 1400 K in 9 ps and then to 100 K, and relaxed it. r²SCAN at 500 eV (PAW, Γ point, dipole correction) then relaxed it for up to 12 steps, towards 0.12 eV/Å. Atoms tagged 0 stayed where the potentials put them, and those tagged 2 moved as one body. The undoped stacks' and crystalline oxides' values were calculated beforehand in the DFT code, with the same PAW files. A threshold shift is the vacuum step of a blank, which is the same stack with a layer of HfO₂, less this stack's.", "check_against_measurements": "This method missed its check: for six elements, differences between mean shifts were 0.32 V off, where 0.25 was allowed and predicting no change gives 0.44. That supports a large change's direction, and not its size. The other quantities are unchecked. No measured shift was compared for Th.", "limits": "There is no silicon channel, gate metal or fixed charge, and the layer was put at the interface by hand. The potentials have no explicit long-range electrostatics. PET-MAD's energies favour large dipoles more than r²SCAN's do, so it probably exaggerates differences between layers. The slab's free faces can set its gap. The melt's height is fixed by an assumed volume for each oxide, which the added thickness mostly repeats.", "note": "This is one small glass. Its step scatters from glass to glass by 0.6 to 1.2 V, depending on the layer, so only the mean of many is a prediction. A state's shares are as the DFT code divides it among the atoms, and another division would give other shares.", "zero_of_the_shifts": "The blank only adds HfO₂ to HfO₂, which should shift nothing, yet its vacuum step lies 0.26 ± 0.05 V from that of the stack with no layer, for an unknown cause. So the zero of these shifts is unsure by about that much, and those from the blank were mostly more negative than the measured ones.", "threshold_shift_of_all_cells_V": {"mean": -0.469, "standard_error": 0.066, "cells": 127, "mean_from_the_stack_with_no_layer": -0.197}, "r2SCAN": {"vacuum_step_hafnia_less_silica_eV": -1.587, "slab_gap_eV": 4.155, "highest_filled_state_shares": {"Si": 0.0, "O": 0.94, "Hf": 0.04, "Th": 0.02}, "lowest_empty_state_shares": {"Si": 0.0, "O": 0.4, "Hf": 0.54, "Th": 0.05}, "threshold_shift_V": -0.029, "largest_force_left_eV_per_angstrom": 0.075, "dopants": {"Th": {"effective_coordination_number": 6.36, "oxygen_bond_angstrom": 2.377, "share_of_its_oxygens_on_Si": 0.31, "share_of_its_oxygens_on_Hf": 0.69}}, "Si_O_Si_bridges": 42, "oxygens_on_one_Si": 12, "O_O_bonds": 0}, "structure_from_the_learned_potentials": {"cell_angstrom": [10.5, 10.5, 30.0], "elements": "Si O Si O O O O O O Si O O O O Si Si O Si O Si O O O O Si O Si Si O O Si O O Si Si Si O O O Si O Si O O O Si Si Si Si O O O O O O O O O O O Si Si O O Si O O Si O O O O Hf O O O O O O O O O O O Hf Hf Hf O Hf O O O O O Hf Hf O O Hf O Hf O O O Hf O O O O Hf Hf O O Hf O O O O Hf Hf O O Hf Hf O O Hf O O Hf O O O Hf Hf O O O Hf O Hf O Hf O O O O O O O O Th Th Th O O O Th Th O O Th O O Th O Th O", "tags": "111010101100101011100001100001100000100110101101111001101110001000011100111121222112111212221112212122221211222122212111211211122111122112212222111111111111111111111111", "positions_angstrom": [[5.076, 8.669, 12.053], [10.168, 1.89, 10.694], [3.199, 0.351, 13.33], [9.895, 1.526, 6.423], [3.015, 8.04, 18.098], [2.95, 8.216, 5.701], [4.599, 7.384, 12.951], [3.954, 6.67, 9.126], [7.792, 3.046, 10.176], [9.029, 2.963, 11.253], [7.539, 0.433, 5.655], [5.524, 9.154, 5.626], [1.293, 3.67, 15.065], [8.316, 4.594, 8.067], [8.036, 8.933, 11.578], [4.426, 3.384, 8.949], [3.512, 3.267, 16.951], [7.256, 4.324, 9.277], [1.658, 10.445, 13.254], [0.412, 2.685, 6.966], [1.203, 8.597, 7.612], [1.874, 0.763, 8.59], [1.94, 2.366, 6.55], [7.156, 5.542, 10.343], [8.068, 5.832, 11.666], [10.326, 4.081, 6.401], [7.068, 9.426, 6.096], [8.041, 10.284, 8.696], [0.317, 2.795, 8.595], [5.163, 8.546, 10.438], [10.473, 4.603, 15.054], [9.375, 7.399, 7.646], [2.1, 6.208, 7.195], [9.219, 7.242, 6.029], [4.06, 9.236, 6.356], [2.875, 1.327, 7.4], [2.094, 2.365, 10.723], [3.12, 4.274, 8.62], [8.546, 5.795, 5.704], [8.487, 2.329, 14.274], [4.807, 5.094, 14.803], [1.636, 7.568, 6.422], [8.567, 7.381, 11.416], [5.764, 4.244, 8.596], [7.27, 5.919, 13.076], [3.26, 3.011, 11.639], [8.265, 1.59, 6.532], [4.02, 8.251, 9.35], [1.441, 7.573, 10.592], [4.491, 3.094, 10.561], [7.767, 9.836, 10.229], [0.289, 7.352, 5.496], [3.415, 0.221, 6.357], [9.216, 4.602, 11.618], [2.621, 8.597, 10.109], [9.588, 9.929, 8.36], [2.336, 5.722, 16.195], [3.58, 1.925, 12.863], [9.17, 1.12, 15.145], [7.849, 1.303, 8.11], [10.303, 8.498, 8.41], [2.657, 5.803, 8.67], [1.591, 6.114, 9.859], [7.112, 9.356, 7.728], [8.732, 4.411, 6.523], [4.313, 8.902, 7.907], [8.168, 8.371, 5.495], [0.996, 1.838, 9.681], [10.352, 4.97, 16.704], [0.079, 8.196, 9.97], [4.19, 2.051, 8.046], [7.878, 3.098, 6.03], [7.832, 8.081, 16.951], [5.927, 3.635, 17.05], [1.644, 2.908, 19.298], [3.491, 0.67, 18.347], [0.807, 4.239, 24.504], [2.966, 4.392, 12.404], [4.308, 4.24, 24.504], [0.808, 9.488, 24.505], [9.56, 1.83, 22.495], [7.68, 5.59, 20.937], [0.807, 1.887, 17.14], [7.808, 9.487, 24.504], [6.091, 6.851, 14.437], [5.888, 4.753, 20.386], [6.448, 9.378, 20.044], [4.309, 9.488, 24.504], [5.134, 2.099, 18.427], [6.059, 9.805, 22.685], [6.056, 1.832, 22.495], [9.559, 9.805, 22.684], [4.283, 3.429, 19.825], [0.854, 5.59, 20.886], [2.488, 4.374, 20.33], [2.557, 8.338, 24.075], [4.305, 7.048, 24.442], [3.797, 0.375, 14.846], [9.559, 3.088, 24.077], [9.601, 8.333, 15.895], [4.309, 5.673, 22.974], [7.81, 4.238, 24.505], [7.811, 7.046, 24.445], [4.31, 1.798, 24.452], [9.424, 6.327, 20.174], [2.558, 4.557, 22.686], [8.439, 2.24, 17.854], [9.056, 3.774, 14.9], [9.559, 4.552, 22.682], [6.059, 3.088, 24.078], [9.559, 8.337, 24.076], [8.249, 8.23, 20.317], [0.808, 7.046, 24.449], [4.31, 0.426, 22.979], [2.552, 7.084, 22.491], [8.038, 0.322, 20.803], [0.809, 1.797, 24.45], [6.127, 5.688, 18.72], [8.643, 2.369, 19.974], [1.618, 3.781, 17.19], [2.56, 1.835, 22.497], [5.517, 1.076, 16.667], [9.68, 9.594, 19.836], [2.558, 3.09, 24.079], [9.32, 4.229, 19.514], [0.324, 7.839, 19.603], [9.599, 0.789, 17.084], [6.06, 4.555, 22.687], [6.059, 7.081, 22.493], [1.616, 0.906, 18.871], [8.911, 6.649, 18.189], [8.571, 9.745, 18.067], [6.794, 3.1, 19.641], [7.81, 0.423, 22.977], [0.808, 5.675, 22.975], [6.153, 8.561, 18.163], [1.205, 10.175, 20.558], [7.808, 1.796, 24.447], [0.81, 0.425, 22.978], [6.651, 8.65, 15.418], [7.811, 5.672, 22.975], [9.562, 7.08, 22.493], [6.058, 8.338, 24.075], [2.56, 9.809, 22.688], [0.24, 5.95, 14.225], [1.413, 7.481, 12.205], [6.9, 2.398, 14.488], [5.939, 0.594, 19.343], [8.738, 2.276, 12.689], [4.151, 9.927, 12.408], [0.644, 9.884, 17.823], [4.427, 5.674, 17.167], [0.914, 7.423, 17.101], [4.87, 2.604, 15.102], [4.554, 9.035, 20.657], [7.086, 6.224, 16.154], [9.132, 9.652, 12.491], [2.66, 6.071, 13.91], [0.185, 8.836, 13.755], [6.646, 8.85, 12.456], [4.454, 7.422, 15.72], [4.57, 9.526, 16.683], [4.097, 5.75, 20.867], [2.343, 5.326, 18.606], [8.004, 4.52, 17.459], [10.024, 1.108, 19.354], [2.637, 8.159, 20.361], [1.798, 8.124, 15.134]]}, "structure_after_r2SCAN": {"cell_angstrom": [10.5, 10.5, 30.0], "elements": "Si O Si O O O O O O Si O O O O Si Si O Si O Si O O O O Si O Si Si O O Si O O Si Si Si O O O Si O Si O O O Si Si Si Si O O O O O O O O O O O Si Si O O Si O O Si O O O O Hf O O O O O O O O O O O Hf Hf Hf O Hf O O O O O Hf Hf O O Hf O Hf O O O Hf O O O O Hf Hf O O Hf O O O O Hf Hf O O Hf Hf O O Hf O O Hf O O O Hf Hf O O O Hf O Hf O Hf O O O O O O O O Th Th Th O O O Th Th O O Th O O Th O Th O", "tags": "111010101100101011100001100001100000100110101101111001101110001000011100111121222112111212221112212122221211222122212111211211122111122112212222111111111111111111111111", "positions_angstrom": [[5.157, 8.642, 11.976], [10.167, 1.78, 10.615], [3.324, 0.361, 13.243], [9.895, 1.526, 6.423], [3.241, 7.994, 17.969], [2.95, 8.216, 5.701], [4.661, 7.358, 12.846], [3.954, 6.67, 9.126], [7.786, 3.007, 10.135], [9.07, 2.913, 11.149], [7.539, 0.433, 5.655], [5.524, 9.154, 5.626], [1.507, 3.63, 14.873], [8.316, 4.594, 8.067], [8.103, 8.876, 11.523], [4.426, 3.384, 8.949], [3.709, 3.263, 16.727], [7.256, 4.303, 9.264], [1.78, 10.526, 13.103], [0.412, 2.685, 6.966], [1.203, 8.597, 7.612], [1.874, 0.763, 8.59], [1.94, 2.366, 6.55], [7.175, 5.514, 10.33], [8.173, 5.783, 11.59], [10.326, 4.081, 6.401], [7.068, 9.426, 6.096], [8.041, 10.284, 8.696], [0.317, 2.795, 8.595], [5.235, 8.533, 10.371], [10.667, 4.53, 14.888], [9.375, 7.399, 7.646], [2.1, 6.208, 7.195], [9.219, 7.242, 6.029], [4.06, 9.236, 6.356], [2.875, 1.327, 7.4], [2.09, 2.359, 10.705], [3.12, 4.274, 8.62], [8.546, 5.795, 5.704], [8.667, 2.234, 14.164], [4.962, 5.088, 14.659], [1.636, 7.568, 6.422], [8.643, 7.338, 11.33], [5.764, 4.244, 8.596], [7.413, 5.845, 13.014], [3.283, 2.994, 11.58], [8.265, 1.59, 6.532], [4.045, 8.246, 9.337], [1.466, 7.602, 10.568], [4.532, 3.053, 10.536], [7.762, 9.811, 10.217], [0.289, 7.352, 5.496], [3.415, 0.221, 6.357], [9.309, 4.549, 11.483], [2.659, 8.616, 10.097], [9.588, 9.929, 8.36], [2.514, 5.722, 16.028], [3.689, 1.926, 12.78], [9.422, 1.005, 14.948], [7.849, 1.303, 8.11], [10.303, 8.498, 8.41], [2.657, 5.803, 8.67], [1.585, 6.137, 9.843], [7.112, 9.356, 7.728], [8.732, 4.411, 6.523], [4.313, 8.902, 7.907], [8.168, 8.371, 5.495], [1.008, 1.811, 9.653], [10.556, 4.874, 16.536], [0.106, 8.238, 9.967], [4.19, 2.051, 8.046], [7.878, 3.098, 6.03], [8.017, 8.056, 16.808], [6.126, 3.649, 16.851], [1.891, 2.864, 19.122], [3.744, 0.642, 18.211], [1.101, 4.165, 24.272], [3.01, 4.394, 12.29], [4.603, 4.166, 24.272], [1.102, 9.414, 24.273], [9.854, 1.756, 22.263], [7.976, 5.515, 20.716], [1.058, 1.815, 16.946], [8.102, 9.413, 24.272], [6.247, 6.879, 14.302], [6.167, 4.749, 20.152], [6.721, 9.38, 19.851], [4.604, 9.414, 24.272], [5.401, 2.077, 18.216], [6.353, 9.731, 22.453], [6.351, 1.758, 22.263], [9.854, 9.731, 22.452], [4.55, 3.444, 19.57], [1.114, 5.522, 20.669], [2.754, 4.342, 20.114], [2.852, 8.264, 23.843], [4.599, 6.974, 24.21], [3.898, 0.36, 14.755], [9.854, 3.014, 23.845], [9.786, 8.443, 15.775], [4.603, 5.599, 22.742], [8.105, 4.165, 24.273], [8.105, 6.972, 24.213], [4.604, 1.724, 24.22], [9.694, 6.276, 19.946], [2.852, 4.483, 22.454], [8.682, 2.176, 17.607], [9.261, 3.678, 14.762], [9.854, 4.478, 22.45], [6.353, 3.014, 23.846], [9.854, 8.263, 23.844], [8.5, 8.175, 20.133], [1.103, 6.972, 24.217], [4.604, 0.352, 22.747], [2.847, 7.01, 22.259], [8.301, 0.285, 20.6], [1.104, 1.723, 24.218], [6.402, 5.691, 18.503], [8.884, 2.328, 19.687], [1.815, 3.737, 17.012], [2.855, 1.761, 22.265], [5.678, 1.087, 16.461], [9.928, 9.559, 19.698], [2.853, 3.016, 23.847], [9.578, 4.172, 19.253], [0.601, 7.809, 19.442], [9.857, 0.686, 16.902], [6.354, 4.482, 22.455], [6.354, 7.007, 22.261], [1.862, 0.884, 18.679], [9.185, 6.625, 17.964], [8.801, 9.701, 17.941], [7.048, 3.103, 19.374], [8.104, 0.349, 22.745], [1.102, 5.601, 22.743], [6.369, 8.534, 18.003], [1.442, 10.183, 20.406], [8.103, 1.722, 24.215], [1.104, 0.351, 22.746], [6.841, 8.665, 15.288], [8.105, 5.598, 22.743], [9.856, 7.007, 22.261], [6.353, 8.264, 23.843], [2.854, 9.735, 22.456], [0.363, 5.9, 14.094], [1.47, 7.522, 12.174], [7.1, 2.315, 14.441], [6.261, 0.577, 19.083], [8.812, 2.222, 12.578], [4.292, 9.939, 12.331], [0.917, 9.827, 17.653], [4.611, 5.654, 17.03], [1.104, 7.431, 16.942], [5.044, 2.66, 14.912], [4.804, 9.135, 20.475], [7.298, 6.221, 15.964], [9.166, 9.636, 12.423], [2.768, 6.077, 13.772], [0.292, 8.98, 13.684], [6.723, 8.728, 12.427], [4.644, 7.417, 15.605], [4.766, 9.528, 16.534], [4.376, 5.722, 20.637], [2.571, 5.275, 18.402], [8.216, 4.479, 17.212], [10.272, 1.052, 19.127], [2.901, 8.189, 20.185], [1.926, 8.136, 14.994]]}, "run_times": ["melt and quench of 2 cells with the learned potential PET-MAD, 64 runs (168 atoms): 2,776 to 5,001 s each on 4 vCPUs (AMD EPYC, Intel Xeon).", "r²SCAN relaxation, 127 runs (168 atoms): 162 to 802 s each on 16 vCPUs (AMD EPYC, Intel Xeon).", "HSE06 single point, 4 runs (168 atoms): 509 to 933 s each on 16 vCPUs (AMD EPYC, Intel Xeon)."]}